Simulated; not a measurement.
{"material": "monolayer α-In₂Se₃ (tetrahedral In down) on TaC(100)", "family": "contacts to monolayer semiconductors", "design": {"channel": "tetra-down-In2Se3", "contact": "TaC", "face": null}, "system": "monolayer α-In₂Se₃ (tetrahedral In down) on TaC(100)", "channel": "α-In₂Se₃ (tetrahedral In down)", "contact": "TaC", "contact_structure": "rock salt", "contact_face": "(100)", "method": "One unstrained sheet on a slab of the contact, relaxed in r²SCAN+rVV10 by our DFT code, with 0.1 eV of Gaussian smearing, from a structure that the learned potential PET-MAD had chosen and relaxed. The free sheet's HSE06 band edges, with spin–orbit shifts from r²SCAN in VASP, are placed by the electrostatic potential at the sheet's innermost atoms. The values are the cells' weighted mean.", "check_against_measurements": {"summary": "Against published spectra of 18 monolayers on clean conductors (such as those of Bruix et al.), hole barriers were 0.20 eV off (root mean square, and 0.64 at worst), and the change from one channel to another 0.13 eV off, while three monolayer transistors' electron barriers (Xing et al. and Liu et al.) were 0.16 to 0.63 eV under the calculated ones. The change from one contact to another is much less sure: in those spectra it was 0.23 eV off, no better than predicting no change (0.20), and in devices, mostly of thicker flakes that were calculated as one sheet, it was 0.34 eV off against 0.42, a gain that rests on one laboratory's series, with only 5 of 14 large calculated changes measured at half their size or more. One more measured contact gave no result, as its relaxation didn't settle. A later comparison, with one spectrum each of MoSSe, WSSe, PtTe₂, phosphorene, arsenene and PbI₂ (such as that of Sakano et al.), was worse: their hole barriers were 0.38 eV off (0.73 for phosphorene), and a change of channel 0.41 eV, against 0.73 for predicting none. Beyond those, only the dichalcogenides of Mo and W, PtSe₂, InSe and GaSe were compared. The other properties, the metallic compounds and most of the other contacts weren't.", "properties": {"electron barrier": {"bar": "missed, with an error of 0.23 eV in a change of contact in spectra, against 0.20 for predicting no change, though it met the bar in devices and, over all the spectra, for a change of channel", "least_change_taken_as_resolved": "0.45 eV"}, "hole barrier": {"bar": "missed, with an error of 0.23 eV in a change of contact in spectra, against 0.20 for predicting no change, though it met the bar in devices and, over all the spectra, for a change of channel", "least_change_taken_as_resolved": "0.45 eV"}}, "failed": {"a barrier's change between two contacts, against spectra": "an error in a change of 0.23 eV, against a bar of 0.40 and 0.20 for predicting no change, though it beat that against devices"}}, "limits": "This is an ideal, clean and static contact to an undoped sheet, unlike a metal that is evaporated straight onto one. The free sheet's edges are moved rigidly, which leaves out the contact's screening of the gap and the mixing of their states. Barriers read from transistors can be far lower. Only pure Fe, Co and Ni have spin, and no charge density wave is looked for, though a contact's free top layer can relax into one. The sheet can shift one thin slab's work function by up to about 0.3 eV.", "notes": ["its edges are moved with the potential at its middle, so once carriers enter a band that lies on one side, the barriers can be off by about 0.3 eV"], "caution": "Some of these results are doubtful; see the notes after them.", "definitions": "The electron barrier is the sheet's conduction edge less the Fermi level, and the hole barrier the Fermi level less its valence edge. The spacing is between the two facing planes of atoms. The work of separation parts the two without letting either relax.", "free_sheet": {"structure": "α", "lattice_A": [4.028, 4.028], "ionisation_energy_eV": 5.498, "electron_affinity_eV": 3.96}, "values": {"electron_barrier_eV": -0.017, "hole_barrier_eV": 1.554, "work_function_of_slab_underside_eV": 3.597, "vacuum_level_change_on_adding_sheet_eV": 1.726, "rigid_work_of_separation_J_per_m2": 0.519, "spacing_between_outer_planes_A": 3.107}, "cells": [{"contact_thickness": "4 planes", "contact_strains": [0.0029, -0.029], "area_A2": 154.55, "weight": 0.5, "values": {"electron_barrier_eV": -0.029, "hole_barrier_eV": 1.567, "work_function_of_slab_underside_eV": 3.551, "vacuum_level_change_on_adding_sheet_eV": 1.762, "rigid_work_of_separation_J_per_m2": 0.511, "spacing_between_outer_planes_A": 3.123}, "largest_force_eV_per_A": 0.008, "structure_from_learned_potential": {"cell_A": [[0.0, 6.976, 0.0], [-22.153, -3.488, 0.0], [0.0, 0.0, 31.046]], "symbols": ["Se", "In", "Se", "In", "Se", "Se", "In", "Se", "In", "Se", "Se", "In", "Se", "In", "Se", "Se", "In", "Se", "In", "Se", "Se", "In", "Se", "In", "Se", "Se", "In", "Se", "In", "Se", "Se", "In", "Se", "In", "Se", "Se", "In", "Se", "In", "Se", "Se", "In", "Se", "In", "Se", "Se", "In", "Se", "In", "Se", "Se", "In", "Se", "In", "Se", "Ta", "Ta", "Ta", "Ta", "Ta", "Ta", "Ta", "Ta", "Ta", "Ta", "Ta", "Ta", "Ta", "Ta", "Ta", "Ta", "C", "C", "C", "C", "C", "C", "C", "C", "C", "C", "C", "C", "C", "C", "C", "C", "Ta", "Ta", "Ta", "Ta", "Ta", "Ta", "Ta", "Ta", "Ta", "Ta", "Ta", "Ta", "Ta", "Ta", "Ta", "Ta", "C", "C", "C", "C", "C", "C", "C", "C", "C", "C", "C", "C", "C", "C", "C", "C", "Ta", "Ta", "Ta", "Ta", "Ta", "Ta", "Ta", "Ta", "Ta", "Ta", "Ta", "Ta", "Ta", "Ta", "Ta", "Ta", "C", "C", "C", "C", "C", "C", "C", "C", "C", "C", "C", "C", "C", "C", "C", "C", "Ta", "Ta", "Ta", "Ta", "Ta", "Ta", "Ta", "Ta", "Ta", "Ta", "Ta", "Ta", "Ta", "Ta", "Ta", "Ta", "C", "C", "C", "C", "C", "C", "C", "C", "C", "C", "C", "C", "C", "C", "C", "C"], "positions_A": [[-41.815, 3.618, 17.133], [-41.864, 5.938, 18.382], [-41.774, 5.985, 20.879], [-39.765, 4.798, 22.683], [-41.838, 3.66, 23.887], [-37.777, 3.649, 17.278], [-37.796, 5.98, 18.527], [-37.742, 5.97, 21.028], [-35.745, 4.788, 22.763], [-37.782, 3.632, 24.029], [-39.795, 7.114, 17.236], [-39.832, 9.45, 18.474], [-39.752, 9.464, 20.972], [-37.752, 8.277, 22.743], [-39.816, 7.129, 23.965], [-33.761, 3.721, 17.279], [-33.724, 6.039, 18.524], [-33.743, 5.995, 21.021], [-31.715, 4.815, 22.65], [-33.692, 3.643, 24.008], [-35.768, 7.18, 17.297], [-35.759, 9.499, 18.549], [-35.743, 9.466, 21.048], [-33.732, 8.285, 22.728], [-35.738, 7.122, 24.046], [-29.696, 3.717, 17.085], [-29.682, 6.043, 18.357], [-29.708, 6.005, 20.856], [-27.689, 4.856, 22.521], [-29.656, 3.676, 23.878], [-31.739, 7.198, 17.201], [-31.69, 9.536, 18.43], [-31.724, 9.492, 20.932], [-29.703, 8.327, 22.577], [-31.663, 7.145, 23.942], [-25.709, 3.663, 17.031], [-25.704, 5.992, 18.268], [-25.686, 6.022, 20.761], [-23.649, 4.858, 22.455], [-25.648, 3.694, 23.766], [-27.708, 7.225, 17.023], [-27.696, 9.515, 18.336], [-27.708, 9.503, 20.824], [-25.667, 8.347, 22.472], [-27.65, 7.178, 23.816], [-21.685, 3.594, 16.995], [-21.704, 5.911, 18.303], [-21.629, 5.98, 20.798], [-19.627, 4.821, 22.601], [-21.687, 3.674, 23.815], [-23.671, 7.063, 16.972], [-23.704, 9.416, 18.246], [-23.651, 9.482, 20.743], [-21.637, 8.336, 22.507], [-23.664, 7.173, 23.767], [-2.771, 5.675, 13.674], [-1.383, 2.846, 13.691], [0.012, 0.003, 13.696], [-5.539, 4.349, 13.691], [-4.15, 1.517, 13.676], [-8.318, 3.053, 13.677], [-6.932, 0.217, 13.689], [-12.461, 4.576, 13.677], [-11.078, 1.74, 13.673], [-9.698, -1.093, 13.67], [-15.226, 3.27, 13.675], [-13.844, 0.436, 13.675], [-17.991, 1.964, 13.673], [-16.608, -0.871, 13.675], [-20.754, 0.652, 13.678], [-19.373, -2.178, 13.672], [-21.45, -1.408, 13.901], [-20.059, 2.725, 13.9], [-18.678, -0.111, 13.885], [-2.068, 0.766, 13.895], [-0.685, 4.915, 13.884], [-4.853, -0.551, 13.889], [-3.462, 3.597, 13.89], [-9.011, 0.981, 13.896], [-7.624, 5.116, 13.904], [-6.236, 2.278, 13.89], [-11.77, -0.333, 13.883], [-10.393, 3.815, 13.882], [-14.535, -1.634, 13.897], [-13.15, 2.5, 13.894], [-17.301, 4.036, 13.88], [-15.92, 1.205, 13.891], [-2.077, 0.763, 11.508], [-0.692, 4.905, 11.508], [-21.461, -1.417, 11.508], [-4.846, -0.545, 11.508], [-3.461, 3.597, 11.508], [-7.615, 5.123, 11.508], [-6.231, 2.289, 11.508], [-11.769, -0.327, 11.508], [-10.384, 3.815, 11.508], [-9.0, 0.981, 11.508], [-14.538, -1.635, 11.508], [-13.153, 2.507, 11.508], [-17.307, 4.033, 11.508], [-15.922, 1.199, 11.508], [-20.076, 2.725, 11.508], [-18.692, -0.109, 11.508], [-20.768, 0.654, 11.611], [-19.384, -2.18, 11.611], [-17.999, 1.962, 11.611], [-1.385, 2.834, 11.611], [0.0, 0.0, 11.611], [-4.154, 1.526, 11.611], [-2.769, 5.668, 11.611], [-8.307, 3.052, 11.611], [-6.923, 0.218, 11.611], [-5.538, 4.36, 11.611], [-11.076, 1.744, 11.611], [-9.692, -1.09, 11.611], [-13.846, 0.436, 11.611], [-12.461, 4.578, 11.611], [-16.615, -0.872, 11.611], [-15.23, 3.27, 11.611], [-1.385, 2.834, 9.397], [0.0, 0.0, 9.397], [-20.768, 0.654, 9.397], [-4.154, 1.526, 9.397], [-2.769, 5.668, 9.397], [-6.923, 0.218, 9.397], [-5.538, 4.36, 9.397], [-11.076, 1.744, 9.397], [-9.692, -1.09, 9.397], [-8.307, 3.052, 9.397], [-13.846, 0.436, 9.397], [-12.461, 4.578, 9.397], [-16.615, -0.872, 9.397], [-15.23, 3.27, 9.397], [-19.384, -2.18, 9.397], [-17.999, 1.962, 9.397], [-20.076, 2.725, 9.28], [-18.692, -0.109, 9.28], [-17.307, 4.033, 9.28], [-0.692, 4.905, 9.28], [-21.461, -1.417, 9.28], [-3.461, 3.597, 9.28], [-2.077, 0.763, 9.28], [-7.615, 5.123, 9.28], [-6.231, 2.289, 9.28], [-4.846, -0.545, 9.28], [-10.384, 3.815, 9.28], [-9.0, 0.981, 9.28], [-13.153, 2.507, 9.28], [-11.769, -0.327, 9.28], [-15.922, 1.199, 9.28], [-14.538, -1.635, 9.28], [-0.692, 4.905, 7.226], [-21.461, -1.417, 7.226], [-20.076, 2.725, 7.226], [-3.461, 3.597, 7.226], [-2.077, 0.763, 7.226], [-6.231, 2.289, 7.226], [-4.846, -0.545, 7.226], [-10.384, 3.815, 7.226], [-9.0, 0.981, 7.226], [-7.615, 5.123, 7.226], [-13.153, 2.507, 7.226], [-11.769, -0.327, 7.226], [-15.922, 1.199, 7.226], [-14.538, -1.635, 7.226], [-18.692, -0.109, 7.226], [-17.307, 4.033, 7.226], [-19.384, -2.18, 7.0], [-17.999, 1.962, 7.0], [-16.615, -0.872, 7.0], [0.0, 0.0, 7.0], [-20.768, 0.654, 7.0], [-2.769, 5.668, 7.0], [-1.385, 2.834, 7.0], [-6.923, 0.218, 7.0], [-5.538, 4.36, 7.0], [-4.154, 1.526, 7.0], [-9.692, -1.09, 7.0], [-8.307, 3.052, 7.0], [-12.461, 4.578, 7.0], [-11.076, 1.744, 7.0], [-15.23, 3.27, 7.0], [-13.846, 0.436, 7.0]]}, "structure_after_dft": {"cell_A": [[0.0, 6.976, 0.0], [-22.153, -3.488, 0.0], [0.0, 0.0, 31.046]], "symbols": ["Se", "In", "Se", "In", "Se", "Se", "In", "Se", "In", "Se", "Se", "In", "Se", "In", "Se", "Se", "In", "Se", "In", "Se", "Se", "In", "Se", "In", "Se", "Se", "In", "Se", "In", "Se", "Se", "In", "Se", "In", "Se", "Se", "In", "Se", "In", "Se", "Se", "In", "Se", "In", "Se", "Se", "In", "Se", "In", "Se", "Se", "In", "Se", "In", "Se", "Ta", "Ta", "Ta", "Ta", "Ta", "Ta", "Ta", "Ta", "Ta", "Ta", "Ta", "Ta", "Ta", "Ta", "Ta", "Ta", "C", "C", "C", "C", "C", "C", "C", "C", "C", "C", "C", "C", "C", "C", "C", "C", "Ta", "Ta", "Ta", "Ta", "Ta", "Ta", "Ta", "Ta", "Ta", "Ta", "Ta", "Ta", "Ta", "Ta", "Ta", "Ta", "C", "C", "C", "C", "C", "C", "C", "C", "C", "C", "C", "C", "C", "C", "C", "C", "Ta", "Ta", "Ta", "Ta", "Ta", "Ta", "Ta", "Ta", "Ta", "Ta", "Ta", "Ta", "Ta", "Ta", "Ta", "Ta", "C", "C", "C", "C", "C", "C", "C", "C", "C", "C", "C", "C", "C", "C", "C", "C", "Ta", "Ta", "Ta", "Ta", "Ta", "Ta", "Ta", "Ta", "Ta", "Ta", "Ta", "Ta", "Ta", "Ta", "Ta", "Ta", "C", "C", "C", "C", "C", "C", "C", "C", "C", "C", "C", "C", "C", "C", "C", "C"], "positions_A": [[-41.871, 3.611, 16.961], [-41.88, 5.91, 18.235], [-41.789, 5.974, 20.745], [-39.772, 4.796, 22.471], [-41.823, 3.652, 23.738], [-37.788, 3.596, 17.038], [-37.78, 5.943, 18.296], [-37.746, 5.96, 20.817], [-35.756, 4.796, 22.529], [-37.782, 3.63, 23.82], [-39.827, 7.054, 17.048], [-39.845, 9.414, 18.265], [-39.768, 9.454, 20.786], [-37.761, 8.281, 22.506], [-39.802, 7.123, 23.779], [-33.746, 3.752, 17.075], [-33.707, 6.067, 18.319], [-33.742, 5.997, 20.827], [-31.717, 4.819, 22.436], [-33.705, 3.65, 23.797], [-35.75, 7.183, 17.052], [-35.753, 9.492, 18.326], [-35.746, 9.464, 20.839], [-33.738, 8.291, 22.505], [-35.748, 7.128, 23.831], [-29.65, 3.754, 16.882], [-29.644, 6.079, 18.174], [-29.696, 6.007, 20.684], [-27.687, 4.86, 22.349], [-29.669, 3.682, 23.702], [-31.697, 7.216, 17.008], [-31.664, 9.573, 18.226], [-31.717, 9.494, 20.742], [-29.701, 8.333, 22.381], [-31.673, 7.152, 23.745], [-25.702, 3.716, 16.879], [-25.697, 6.036, 18.133], [-25.678, 6.02, 20.639], [-23.646, 4.848, 22.325], [-25.66, 3.691, 23.634], [-27.677, 7.291, 16.858], [-27.678, 9.569, 18.176], [-27.696, 9.508, 20.674], [-25.661, 8.343, 22.32], [-27.663, 7.184, 23.66], [-21.692, 3.599, 16.854], [-21.721, 5.903, 18.175], [-21.637, 5.973, 20.681], [-19.632, 4.816, 22.431], [-21.68, 3.669, 23.695], [-23.664, 7.07, 16.837], [-23.712, 9.438, 18.11], [-23.646, 9.476, 20.627], [-21.641, 8.328, 22.376], [-23.67, 7.167, 23.651], [-2.772, 5.673, 13.743], [-1.384, 2.846, 13.776], [0.012, 0.006, 13.782], [-5.544, 4.346, 13.781], [-4.154, 1.514, 13.75], [-8.327, 3.053, 13.748], [-6.94, 0.214, 13.779], [-12.468, 4.572, 13.749], [-11.085, 1.735, 13.745], [-9.705, -1.095, 13.736], [-15.226, 3.276, 13.743], [-13.848, 0.436, 13.744], [-17.988, 1.971, 13.744], [-16.605, -0.864, 13.748], [-20.75, 0.654, 13.758], [-19.369, -2.177, 13.739], [-21.452, -1.408, 13.919], [-20.06, 2.727, 13.918], [-18.675, -0.108, 13.894], [-2.071, 0.766, 13.91], [-0.685, 4.916, 13.904], [-4.854, -0.552, 13.906], [-3.463, 3.595, 13.914], [-9.016, 0.98, 13.915], [-7.627, 5.116, 13.924], [-6.239, 2.278, 13.908], [-11.774, -0.337, 13.889], [-10.399, 3.813, 13.89], [-14.537, -1.633, 13.922], [-13.153, 2.498, 13.908], [-17.298, 4.043, 13.885], [-15.921, 1.212, 13.904], [-2.077, 0.763, 11.566], [-0.692, 4.905, 11.566], [-21.461, -1.417, 11.566], [-4.846, -0.545, 11.566], [-3.461, 3.597, 11.566], [-7.615, 5.123, 11.566], [-6.231, 2.289, 11.566], [-11.769, -0.327, 11.566], [-10.384, 3.815, 11.566], [-9.0, 0.981, 11.566], [-14.538, -1.635, 11.566], [-13.153, 2.507, 11.566], [-17.307, 4.033, 11.566], [-15.922, 1.199, 11.566], [-20.076, 2.725, 11.566], [-18.692, -0.109, 11.566], [-20.768, 0.654, 11.699], [-19.384, -2.18, 11.699], [-17.999, 1.962, 11.699], [-1.385, 2.834, 11.699], [0.0, 0.0, 11.699], [-4.154, 1.526, 11.699], [-2.769, 5.668, 11.699], [-8.307, 3.052, 11.699], [-6.923, 0.218, 11.699], [-5.538, 4.36, 11.699], [-11.076, 1.744, 11.699], [-9.692, -1.09, 11.699], [-13.846, 0.436, 11.699], [-12.461, 4.578, 11.699], [-16.615, -0.872, 11.699], [-15.23, 3.27, 11.699], [-1.385, 2.834, 9.492], [0.0, 0.0, 9.492], [-20.768, 0.654, 9.492], [-4.154, 1.526, 9.492], [-2.769, 5.668, 9.492], [-6.923, 0.218, 9.492], [-5.538, 4.36, 9.492], [-11.076, 1.744, 9.492], [-9.692, -1.09, 9.492], [-8.307, 3.052, 9.492], [-13.846, 0.436, 9.492], [-12.461, 4.578, 9.492], [-16.615, -0.872, 9.492], [-15.23, 3.27, 9.492], [-19.384, -2.18, 9.492], [-17.999, 1.962, 9.492], [-20.076, 2.725, 9.34], [-18.692, -0.109, 9.34], [-17.307, 4.033, 9.34], [-0.692, 4.905, 9.34], [-21.461, -1.417, 9.34], [-3.461, 3.597, 9.34], [-2.077, 0.763, 9.34], [-7.615, 5.123, 9.34], [-6.231, 2.289, 9.34], [-4.846, -0.545, 9.34], [-10.384, 3.815, 9.34], [-9.0, 0.981, 9.34], [-13.153, 2.507, 9.34], [-11.769, -0.327, 9.34], [-15.922, 1.199, 9.34], [-14.538, -1.635, 9.34], [-0.692, 4.905, 7.3], [-21.461, -1.417, 7.3], [-20.076, 2.725, 7.3], [-3.461, 3.597, 7.3], [-2.077, 0.763, 7.3], [-6.231, 2.289, 7.3], [-4.846, -0.545, 7.3], [-10.384, 3.815, 7.3], [-9.0, 0.981, 7.3], [-7.615, 5.123, 7.3], [-13.153, 2.507, 7.3], [-11.769, -0.327, 7.3], [-15.922, 1.199, 7.3], [-14.538, -1.635, 7.3], [-18.692, -0.109, 7.3], [-17.307, 4.033, 7.3], [-19.384, -2.18, 7.103], [-17.999, 1.962, 7.103], [-16.615, -0.872, 7.103], [0.0, 0.0, 7.103], [-20.768, 0.654, 7.103], [-2.769, 5.668, 7.103], [-1.385, 2.834, 7.103], [-6.923, 0.218, 7.103], [-5.538, 4.36, 7.103], [-4.154, 1.526, 7.103], [-9.692, -1.09, 7.103], [-8.307, 3.052, 7.103], [-12.461, 4.578, 7.103], [-11.076, 1.744, 7.103], [-15.23, 3.27, 7.103], [-13.846, 0.436, 7.103]]}}, {"contact_thickness": "5 planes", "contact_strains": [0.0029, -0.029], "area_A2": 154.55, "weight": 0.5, "values": {"electron_barrier_eV": -0.005, "hole_barrier_eV": 1.542, "work_function_of_slab_underside_eV": 3.643, "vacuum_level_change_on_adding_sheet_eV": 1.69, "rigid_work_of_separation_J_per_m2": 0.526, "spacing_between_outer_planes_A": 3.091}, "largest_force_eV_per_A": 0.012, "structure_from_learned_potential": {"cell_A": [[0.0, 6.976, 0.0], [-22.153, -3.488, 0.0], [0.0, 0.0, 33.296]], "symbols": ["Se", "In", "Se", "In", "Se", "Se", "In", "Se", "In", "Se", "Se", "In", "Se", "In", "Se", "Se", "In", "Se", "In", "Se", "Se", "In", "Se", "In", "Se", "Se", "In", "Se", "In", "Se", "Se", "In", "Se", "In", "Se", "Se", "In", "Se", "In", "Se", "Se", "In", "Se", "In", "Se", "Se", "In", "Se", "In", "Se", "Se", "In", "Se", "In", "Se", "Ta", "Ta", "Ta", "Ta", "Ta", "Ta", "Ta", "Ta", "Ta", "Ta", "Ta", "Ta", "Ta", "Ta", "Ta", "Ta", "C", "C", "C", "C", "C", "C", "C", "C", "C", "C", "C", "C", "C", "C", "C", "C", "Ta", "Ta", "Ta", "Ta", "Ta", "Ta", "Ta", "Ta", "Ta", "Ta", "Ta", "Ta", "Ta", "Ta", "Ta", "Ta", "C", "C", "C", "C", "C", "C", "C", "C", "C", "C", "C", "C", "C", "C", "C", "C", "Ta", "Ta", "Ta", "Ta", "Ta", "Ta", "Ta", "Ta", "Ta", "Ta", "Ta", "Ta", "Ta", "Ta", "Ta", "Ta", "C", "C", "C", "C", "C", "C", "C", "C", "C", "C", "C", "C", "C", "C", "C", "C", "Ta", "Ta", "Ta", "Ta", "Ta", "Ta", "Ta", "Ta", "Ta", "Ta", "Ta", "Ta", "Ta", "Ta", "Ta", "Ta", "C", "C", "C", "C", "C", "C", "C", "C", "C", "C", "C", "C", "C", "C", "C", "C", "Ta", "Ta", "Ta", "Ta", "Ta", "Ta", "Ta", "Ta", "Ta", "Ta", "Ta", "Ta", "Ta", "Ta", "Ta", "Ta", "C", "C", "C", "C", "C", "C", "C", "C", "C", "C", "C", "C", "C", "C", "C", "C"], "positions_A": [[-29.545, 0.67, 19.534], [-29.56, 3.0, 20.785], [-29.502, 3.004, 23.285], [-27.5, 1.826, 25.017], [-29.535, 0.668, 26.285], [-25.526, 0.754, 19.528], [-25.485, 3.07, 20.777], [-25.501, 3.032, 23.272], [-23.469, 1.854, 24.892], [-25.445, 0.68, 26.253], [-27.534, 4.203, 19.554], [-27.522, 6.526, 20.799], [-27.503, 6.504, 23.298], [-25.488, 5.325, 24.971], [-27.491, 4.16, 26.296], [-21.451, 0.749, 19.359], [-21.439, 3.082, 20.619], [-21.452, 3.043, 23.118], [-19.441, 1.885, 24.804], [-21.42, 0.71, 26.138], [-23.498, 4.232, 19.462], [-23.455, 6.574, 20.682], [-23.478, 6.531, 23.183], [-21.453, 5.361, 24.835], [-23.422, 4.182, 26.188], [-17.464, 0.71, 19.316], [-17.456, 3.032, 20.563], [-17.44, 3.054, 23.055], [-15.402, 1.887, 24.738], [-17.401, 0.724, 26.054], [-19.451, 4.259, 19.302], [-19.453, 6.553, 20.613], [-19.451, 6.536, 23.102], [-17.421, 5.374, 24.768], [-19.413, 4.209, 26.096], [-13.441, 0.618, 19.266], [-13.457, 2.936, 20.574], [-13.386, 3.011, 23.069], [-11.384, 1.856, 24.862], [-13.434, 0.705, 26.089], [-15.428, 4.106, 19.27], [-15.46, 6.457, 20.532], [-15.409, 6.516, 23.028], [-13.39, 5.368, 24.777], [-15.41, 4.203, 26.049], [-9.407, 0.648, 19.494], [-9.44, 2.98, 20.734], [-9.359, 3.008, 23.231], [-7.355, 1.826, 25.0], [-9.416, 0.676, 26.224], [-11.422, 4.127, 19.389], [-11.47, 6.442, 20.644], [-11.379, 6.503, 23.141], [-9.368, 5.322, 24.942], [-11.436, 4.181, 26.152], [-2.771, 5.664, 15.911], [-1.389, 2.83, 15.906], [-0.01, 0.001, 15.912], [-5.538, 4.36, 15.911], [-4.154, 1.524, 15.914], [-8.302, 3.053, 15.913], [-6.919, 0.218, 15.912], [-12.449, 4.576, 15.918], [-11.067, 1.745, 15.908], [-9.685, -1.088, 15.91], [-15.231, 3.281, 15.927], [-13.836, 0.439, 15.937], [-17.996, 1.951, 15.914], [-16.618, -0.867, 15.908], [-20.778, 0.654, 15.927], [-19.386, -2.191, 15.932], [-21.471, -1.424, 16.154], [-20.082, 2.715, 16.142], [-18.698, -0.116, 16.14], [-2.086, 0.762, 16.13], [-0.706, 4.905, 16.144], [-4.843, -0.552, 16.144], [-3.462, 3.59, 16.132], [-8.993, 0.983, 16.129], [-7.613, 5.129, 16.14], [-6.229, 2.291, 16.148], [-11.752, -0.327, 16.152], [-10.37, 3.811, 16.137], [-14.532, -1.628, 16.137], [-13.144, 2.516, 16.149], [-17.308, 4.032, 16.141], [-15.917, 1.201, 16.145], [-2.077, 0.763, 13.769], [-0.692, 4.905, 13.769], [-21.461, -1.417, 13.769], [-4.846, -0.545, 13.769], [-3.461, 3.597, 13.769], [-7.615, 5.123, 13.769], [-6.231, 2.289, 13.769], [-11.769, -0.327, 13.769], [-10.384, 3.815, 13.769], [-9.0, 0.981, 13.769], [-14.538, -1.635, 13.769], [-13.153, 2.507, 13.769], [-17.307, 4.033, 13.769], [-15.922, 1.199, 13.769], [-20.076, 2.725, 13.769], [-18.692, -0.109, 13.769], [-20.768, 0.654, 13.83], [-19.384, -2.18, 13.83], [-17.999, 1.962, 13.83], [-1.385, 2.834, 13.83], [0.0, 0.0, 13.83], [-4.154, 1.526, 13.83], [-2.769, 5.668, 13.83], [-8.307, 3.052, 13.83], [-6.923, 0.218, 13.83], [-5.538, 4.36, 13.83], [-11.076, 1.744, 13.83], [-9.692, -1.09, 13.83], [-13.846, 0.436, 13.83], [-12.461, 4.578, 13.83], [-16.615, -0.872, 13.83], [-15.23, 3.27, 13.83], [-1.385, 2.834, 11.568], [0.0, 0.0, 11.568], [-20.768, 0.654, 11.568], [-4.154, 1.526, 11.568], [-2.769, 5.668, 11.568], [-6.923, 0.218, 11.568], [-5.538, 4.36, 11.568], [-11.076, 1.744, 11.568], [-9.692, -1.09, 11.568], [-8.307, 3.052, 11.568], [-13.846, 0.436, 11.568], [-12.461, 4.578, 11.568], [-16.615, -0.872, 11.568], [-15.23, 3.27, 11.568], [-19.384, -2.18, 11.568], [-17.999, 1.962, 11.568], [-20.076, 2.725, 11.571], [-18.692, -0.109, 11.571], [-17.307, 4.033, 11.571], [-0.692, 4.905, 11.571], [-21.461, -1.417, 11.571], [-3.461, 3.597, 11.571], [-2.077, 0.763, 11.571], [-7.615, 5.123, 11.571], [-6.231, 2.289, 11.571], [-4.846, -0.545, 11.571], [-10.384, 3.815, 11.571], [-9.0, 0.981, 11.571], [-13.153, 2.507, 11.571], [-11.769, -0.327, 11.571], [-15.922, 1.199, 11.571], [-14.538, -1.635, 11.571], [-0.692, 4.905, 9.385], [-21.461, -1.417, 9.385], [-20.076, 2.725, 9.385], [-3.461, 3.597, 9.385], [-2.077, 0.763, 9.385], [-6.231, 2.289, 9.385], [-4.846, -0.545, 9.385], [-10.384, 3.815, 9.385], [-9.0, 0.981, 9.385], [-7.615, 5.123, 9.385], [-13.153, 2.507, 9.385], [-11.769, -0.327, 9.385], [-15.922, 1.199, 9.385], [-14.538, -1.635, 9.385], [-18.692, -0.109, 9.385], [-17.307, 4.033, 9.385], [-19.384, -2.18, 9.302], [-17.999, 1.962, 9.302], [-16.615, -0.872, 9.302], [0.0, 0.0, 9.302], [-20.768, 0.654, 9.302], [-2.769, 5.668, 9.302], [-1.385, 2.834, 9.302], [-6.923, 0.218, 9.302], [-5.538, 4.36, 9.302], [-4.154, 1.526, 9.302], [-9.692, -1.09, 9.302], [-8.307, 3.052, 9.302], [-12.461, 4.578, 9.302], [-11.076, 1.744, 9.302], [-15.23, 3.27, 9.302], [-13.846, 0.436, 9.302], [0.0, 0.0, 7.231], [-20.768, 0.654, 7.231], [-19.384, -2.18, 7.231], [-2.769, 5.668, 7.231], [-1.385, 2.834, 7.231], [-5.538, 4.36, 7.231], [-4.154, 1.526, 7.231], [-9.692, -1.09, 7.231], [-8.307, 3.052, 7.231], [-6.923, 0.218, 7.231], [-12.461, 4.578, 7.231], [-11.076, 1.744, 7.231], [-15.23, 3.27, 7.231], [-13.846, 0.436, 7.231], [-17.999, 1.962, 7.231], [-16.615, -0.872, 7.231], [-18.692, -0.109, 7.0], [-17.307, 4.033, 7.0], [-15.922, 1.199, 7.0], [-21.461, -1.417, 7.0], [-20.076, 2.725, 7.0], [-2.077, 0.763, 7.0], [-0.692, 4.905, 7.0], [-6.231, 2.289, 7.0], [-4.846, -0.545, 7.0], [-3.461, 3.597, 7.0], [-9.0, 0.981, 7.0], [-7.615, 5.123, 7.0], [-11.769, -0.327, 7.0], [-10.384, 3.815, 7.0], [-14.538, -1.635, 7.0], [-13.153, 2.507, 7.0]]}, "structure_after_dft": {"cell_A": [[0.0, 6.976, 0.0], [-22.153, -3.488, 0.0], [0.0, 0.0, 33.296]], "symbols": ["Se", "In", "Se", "In", "Se", "Se", "In", "Se", "In", "Se", "Se", "In", "Se", "In", "Se", "Se", "In", "Se", "In", "Se", "Se", "In", "Se", "In", "Se", "Se", "In", "Se", "In", "Se", "Se", "In", "Se", "In", "Se", "Se", "In", "Se", "In", "Se", "Se", "In", "Se", "In", "Se", "Se", "In", "Se", "In", "Se", "Se", "In", "Se", "In", "Se", "Ta", "Ta", "Ta", "Ta", "Ta", "Ta", "Ta", "Ta", "Ta", "Ta", "Ta", "Ta", "Ta", "Ta", "Ta", "Ta", "C", "C", "C", "C", "C", "C", "C", "C", "C", "C", "C", "C", "C", "C", "C", "C", "Ta", "Ta", "Ta", "Ta", "Ta", "Ta", "Ta", "Ta", "Ta", "Ta", "Ta", "Ta", "Ta", "Ta", "Ta", "Ta", "C", "C", "C", "C", "C", "C", "C", "C", "C", "C", "C", "C", "C", "C", "C", "C", "Ta", "Ta", "Ta", "Ta", "Ta", "Ta", "Ta", "Ta", "Ta", "Ta", "Ta", "Ta", "Ta", "Ta", "Ta", "Ta", "C", "C", "C", "C", "C", "C", "C", "C", "C", "C", "C", "C", "C", "C", "C", "C", "Ta", "Ta", "Ta", "Ta", "Ta", "Ta", "Ta", "Ta", "Ta", "Ta", "Ta", "Ta", "Ta", "Ta", "Ta", "Ta", "C", "C", "C", "C", "C", "C", "C", "C", "C", "C", "C", "C", "C", "C", "C", "C", "Ta", "Ta", "Ta", "Ta", "Ta", "Ta", "Ta", "Ta", "Ta", "Ta", "Ta", "Ta", "Ta", "Ta", "Ta", "Ta", "C", "C", "C", "C", "C", "C", "C", "C", "C", "C", "C", "C", "C", "C", "C", "C"], "positions_A": [[-29.522, 0.647, 19.29], [-29.512, 3.001, 20.539], [-29.507, 2.987, 23.06], [-27.519, 1.819, 24.779], [-29.551, 0.655, 26.06], [-25.478, 0.805, 19.316], [-25.44, 3.112, 20.573], [-25.506, 3.025, 23.079], [-23.482, 1.842, 24.68], [-25.467, 0.675, 26.047], [-27.477, 4.23, 19.296], [-27.483, 6.542, 20.571], [-27.505, 6.491, 23.086], [-25.504, 5.315, 24.758], [-27.516, 4.152, 26.081], [-21.383, 0.782, 19.114], [-21.375, 3.114, 20.402], [-21.458, 3.031, 22.914], [-19.459, 1.883, 24.585], [-21.434, 0.704, 25.941], [-23.439, 4.259, 19.257], [-23.397, 6.617, 20.467], [-23.482, 6.523, 22.983], [-21.468, 5.357, 24.613], [-23.432, 4.176, 25.987], [-17.454, 0.767, 19.105], [-17.433, 3.076, 20.369], [-17.452, 3.044, 22.874], [-15.42, 1.871, 24.543], [-17.425, 0.716, 25.863], [-19.408, 4.325, 19.083], [-19.414, 6.602, 20.409], [-19.462, 6.53, 22.908], [-17.435, 5.367, 24.552], [-19.432, 4.207, 25.897], [-13.432, 0.635, 19.076], [-13.459, 2.948, 20.396], [-13.404, 2.991, 22.904], [-11.403, 1.842, 24.662], [-13.453, 0.693, 25.916], [-15.408, 4.102, 19.067], [-15.452, 6.484, 20.324], [-15.423, 6.495, 22.843], [-13.413, 5.352, 24.594], [-15.436, 4.191, 25.872], [-9.413, 0.627, 19.3], [-9.431, 2.988, 20.503], [-9.383, 2.995, 23.022], [-7.371, 1.816, 24.747], [-9.419, 0.661, 26.01], [-11.462, 4.153, 19.186], [-11.469, 6.449, 20.464], [-11.405, 6.487, 22.972], [-9.387, 5.308, 24.707], [-11.443, 4.168, 25.966], [-2.778, 5.655, 16.009], [-1.396, 2.826, 15.997], [-0.02, 0.003, 16.008], [-5.542, 4.36, 16.004], [-4.163, 1.518, 16.011], [-8.297, 3.061, 16.009], [-6.918, 0.224, 16.003], [-12.439, 4.577, 16.025], [-11.061, 1.746, 15.999], [-9.681, -1.081, 16.003], [-15.231, 3.289, 16.04], [-13.832, 0.445, 16.051], [-17.996, 1.945, 16.018], [-16.616, -0.866, 16.002], [-20.79, 0.652, 16.046], [-19.389, -2.197, 16.052], [-21.476, -1.425, 16.202], [-20.086, 2.713, 16.185], [-18.698, -0.118, 16.178], [-2.093, 0.758, 16.162], [-0.713, 4.905, 16.187], [-4.847, -0.556, 16.186], [-3.467, 3.583, 16.166], [-8.989, 0.991, 16.159], [-7.614, 5.138, 16.176], [-6.231, 2.293, 16.196], [-11.749, -0.324, 16.194], [-10.364, 3.815, 16.17], [-14.53, -1.621, 16.178], [-13.142, 2.52, 16.192], [-17.308, 4.031, 16.187], [-15.916, 1.202, 16.185], [-2.077, 0.763, 13.893], [-0.692, 4.905, 13.893], [-21.461, -1.417, 13.893], [-4.846, -0.545, 13.893], [-3.461, 3.597, 13.893], [-7.615, 5.123, 13.893], [-6.231, 2.289, 13.893], [-11.769, -0.327, 13.893], [-10.384, 3.815, 13.893], [-9.0, 0.981, 13.893], [-14.538, -1.635, 13.893], [-13.153, 2.507, 13.893], [-17.307, 4.033, 13.893], [-15.922, 1.199, 13.893], [-20.076, 2.725, 13.893], [-18.692, -0.109, 13.893], [-20.768, 0.654, 13.891], [-19.384, -2.18, 13.891], [-17.999, 1.962, 13.891], [-1.385, 2.834, 13.891], [0.0, 0.0, 13.891], [-4.154, 1.526, 13.891], [-2.769, 5.668, 13.891], [-8.307, 3.052, 13.891], [-6.923, 0.218, 13.891], [-5.538, 4.36, 13.891], [-11.076, 1.744, 13.891], [-9.692, -1.09, 13.891], [-13.846, 0.436, 13.891], [-12.461, 4.578, 13.891], [-16.615, -0.872, 13.891], [-15.23, 3.27, 13.891], [-1.385, 2.834, 11.65], [0.0, 0.0, 11.65], [-20.768, 0.654, 11.65], [-4.154, 1.526, 11.65], [-2.769, 5.668, 11.65], [-6.923, 0.218, 11.65], [-5.538, 4.36, 11.65], [-11.076, 1.744, 11.65], [-9.692, -1.09, 11.65], [-8.307, 3.052, 11.65], [-13.846, 0.436, 11.65], [-12.461, 4.578, 11.65], [-16.615, -0.872, 11.65], [-15.23, 3.27, 11.65], [-19.384, -2.18, 11.65], [-17.999, 1.962, 11.65], [-20.076, 2.725, 11.654], [-18.692, -0.109, 11.654], [-17.307, 4.033, 11.654], [-0.692, 4.905, 11.654], [-21.461, -1.417, 11.654], [-3.461, 3.597, 11.654], [-2.077, 0.763, 11.654], [-7.615, 5.123, 11.654], [-6.231, 2.289, 11.654], [-4.846, -0.545, 11.654], [-10.384, 3.815, 11.654], [-9.0, 0.981, 11.654], [-13.153, 2.507, 11.654], [-11.769, -0.327, 11.654], [-15.922, 1.199, 11.654], [-14.538, -1.635, 11.654], [-0.692, 4.905, 9.425], [-21.461, -1.417, 9.425], [-20.076, 2.725, 9.425], [-3.461, 3.597, 9.425], [-2.077, 0.763, 9.425], [-6.231, 2.289, 9.425], [-4.846, -0.545, 9.425], [-10.384, 3.815, 9.425], [-9.0, 0.981, 9.425], [-7.615, 5.123, 9.425], [-13.153, 2.507, 9.425], [-11.769, -0.327, 9.425], [-15.922, 1.199, 9.425], [-14.538, -1.635, 9.425], [-18.692, -0.109, 9.425], [-17.307, 4.033, 9.425], [-19.384, -2.18, 9.414], [-17.999, 1.962, 9.414], [-16.615, -0.872, 9.414], [0.0, 0.0, 9.414], [-20.768, 0.654, 9.414], [-2.769, 5.668, 9.414], [-1.385, 2.834, 9.414], [-6.923, 0.218, 9.414], [-5.538, 4.36, 9.414], [-4.154, 1.526, 9.414], [-9.692, -1.09, 9.414], [-8.307, 3.052, 9.414], [-12.461, 4.578, 9.414], [-11.076, 1.744, 9.414], [-15.23, 3.27, 9.414], [-13.846, 0.436, 9.414], [0.0, 0.0, 7.307], [-20.768, 0.654, 7.307], [-19.384, -2.18, 7.307], [-2.769, 5.668, 7.307], [-1.385, 2.834, 7.307], [-5.538, 4.36, 7.307], [-4.154, 1.526, 7.307], [-9.692, -1.09, 7.307], [-8.307, 3.052, 7.307], [-6.923, 0.218, 7.307], [-12.461, 4.578, 7.307], [-11.076, 1.744, 7.307], [-15.23, 3.27, 7.307], [-13.846, 0.436, 7.307], [-17.999, 1.962, 7.307], [-16.615, -0.872, 7.307], [-18.692, -0.109, 7.096], [-17.307, 4.033, 7.096], [-15.922, 1.199, 7.096], [-21.461, -1.417, 7.096], [-20.076, 2.725, 7.096], [-2.077, 0.763, 7.096], [-0.692, 4.905, 7.096], [-6.231, 2.289, 7.096], [-4.846, -0.545, 7.096], [-3.461, 3.597, 7.096], [-9.0, 0.981, 7.096], [-7.615, 5.123, 7.096], [-11.769, -0.327, 7.096], [-10.384, 3.815, 7.096], [-14.538, -1.635, 7.096], [-13.153, 2.507, 7.096]]}}], "notes_on_the_results": {"notes": ["the sheet is polar, so its ionisation energy and affinity are those of the side that faces the contact; on the free sheet's far side the vacuum level differs from that side's by +1.36 eV, in r²SCAN", "in the slab's own method the sheet's conduction edge lies at −0.18 eV from the Fermi level, so with 0.1 eV of smearing electrons enter that band and hold the Fermi level there; the electron barrier uses HSE06's edge with its spin–orbit shift, which lies at +0.17 eV from that one", "some of the sheet's atoms lie about a bond's length from the contact's, so mixed states may lie in its gap"]}, "run_times": ["starting structure from the learned potential PET-MAD, 2 runs (183 to 215 atoms): 108 to 117 s each on 16 vCPUs (AMD EPYC).", "r²SCAN+rVV10 relaxation in our DFT code, 2 runs (183 to 215 atoms): 1,368 to 2,512 s each on 60 vCPUs (AMD EPYC).", "r²SCAN+rVV10 single point in our DFT code, 2 runs (183 to 215 atoms): 449 to 496 s each on 60 vCPUs (Intel Xeon).", "r²SCAN+rVV10 single points on the whole and its two parts in our DFT code, 2 runs (183 to 215 atoms): 764 to 987 s each on 60 vCPUs (AMD EPYC)."]}